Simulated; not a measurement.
{"formula": "Y2Ge2O7", "space_group": "Fd-3m", "property": "point defect", "of": {"defect": "interstitial H"}, "method": {"name": "DD-RSH-CAM supercell at one k-point, with the atoms held where r²SCAN left them after a search in PBEsol, and corrected for its size", "program": "VASP 6.6.1, with our DFT code for the band gap and the permittivities, and pydefect 0.10.1 for the correction", "known_error": "Hydrogen's levels were 0.13 eV from measured ones on average in eight semiconductors, though in wide gaps it came out deep where a shallow state is also seen."}, "notes": ["Charges from +1 to −1 were calculated, in a supercell of 88 atoms whose images lie 9.9 Å apart. There, at one mean-value k-point, away from Γ, VASP relaxed twelve defect structures with PBEsol, and then, with r²SCAN, the best at each charge that the defect held. A relaxation stops, often at its first step in the second functional, once it is predicted to gain under 4 meV more in the first or 8 meV in the second, and that gain is counted. One that runs out of steps may have up to 50 meV left. The size correction (after Kumagai and Oba) uses a static permittivity of 16.7.", "Only its likeliest places were calculated, so a lower one may have been missed. Only the nearest neighbours are listed, so longer bonds may be left out.", "In our tests on nine oxides of Zn, Cd or main-group metals, DD-RSH-CAM's gap was always wider than the measured one, by 0.7 eV on average. So this gap may be too wide, and levels may lie nearer one edge or both than is given.", "The remaining notes are on the crystal's structure and ground state.", "The gap in r²SCAN is typically 20 to 30% too narrow, by our tests."], "structure": {"origin_choice": 2, "cell": {"a": 9.915}, "sites": [["Y", "16c", 0, 0, 0], ["Ge", "16d", 0.5, 0.5, 0.5], ["O", "8a", 0.125, 0.125, 0.125], ["O", "48f", 0.4236, 0.125, 0.125]], "relaxed_in": "r²SCAN", "starting_structure": "a calculated one from the Materials Project"}, "values": {"host_band_gap_eV": 6.55, "stable_charges": [1, -1], "transition_levels": [{"charges": "+1/-1", "above_valence_band_eV": 5.23, "below_conduction_band_eV": 1.32}]}, "ground_state": {"method": "r²SCAN", "program": "our DFT code", "energy_above_hull_meV_per_atom": 0, "magnetic_order": "none"}, "notes_on_the_results": {"notes": ["VASP then ran DD-RSH-CAM on three of the defect's structures and on the perfect cell, with the atoms held. Those are the states that were stable in r²SCAN or might become so, and the hybrid hasn't tested any other charge. The valence-band top is the perfect cell's highest level, moved by r²SCAN's step from its k-point to the true top, and the gap of 6.6 eV is DD-RSH-CAM's by our DFT code. DD-RSH-CAM's share of exact exchange falls from 100% at short range to 24% at long range, which is the inverse of the crystal's electronic permittivity, and is half way between at 0.3 Å.", "As the Fermi level rises through the gap, the defect's charge goes from +1 to −1. (+1/−1) lies 5.23 eV above the valence-band top and 1.32 eV below the conduction-band bottom. It takes more than one electron at once (negative U), and there the charge 0 lies 1.31 eV higher by a hydrogen-like estimate.", "Counting from the valence-band top, the study from r²SCAN's energies, in HSE06's gap of 5.2 eV, has (+1/−1) at 4.14 eV. That puts (+1/−1) 1.05 eV below HSE06's conduction-band bottom.", "At a charge of +1, it has 1 O at 0.99 Å. At a charge of −1, it has 7 O at 2.07 to 2.43 Å and 3 Y at 2.13 Å."]}, "run_times": {"this_property": ["Our DFT code, r²SCAN DFPT permittivity and Born charges with their ground state (22 atoms, 4×4×4 k-mesh, further k-points of its own for the field's response): 17 s on 4 vCPUs (AMD EPYC 9R45).", "Our DFT code, RPA@r²SCAN dielectric matrix at one q-point with its ground state (22 atoms, 4 k-points, 1,017 empty bands, 150 eV screening cutoff): 25 s on 16 vCPUs (AMD EPYC).", "Our DFT code, DD-RSH-CAM single point (22 atoms, 3×3×3 k-mesh): 22 s on 16 vCPUs (Intel Xeon 6975P-C).", "Our DFT code, DD-RSH-CAM's screened stand-in single point with band energies, 2 runs (22 atoms, 3×3×3 k-mesh, bands at 1 k-point): 22 to 39 s each on 16 vCPUs.", "Our DFT code, r²SCAN single point (22 atoms, 4×4×4 k-mesh): 6 s on 4 vCPUs (Intel Xeon 6975P-C).", "Our DFT code, HSE06 single point with band energies, 2 runs (22 atoms, 3×3×3 k-mesh, bands at 1 k-point): 18 to 24 s each on 16 vCPUs (AMD EPYC).", "Our DFT code, r²SCAN single point with band energies (22 atoms, 4×4×4 k-mesh, bands at 4 k-points): 7 s on 4 vCPUs (Intel Xeon 6975P-C).", "Our DFT code, r²SCAN DFPT Γ-point phonons, permittivity and Born charges with their ground state (22 atoms, 4×4×4 k-mesh, further k-points of its own for the field's response): 7.3 min on 4 vCPUs (AMD EPYC 7R43).", "pydefect, finite-size charge corrections, 20 runs: 2 to 4 s each on 4 vCPUs, summing to 49 s.", "Its runs, timed or not, include those on the perfect crystal, and the semilocal search for the defect's structures."]}}